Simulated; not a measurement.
{"formula": "KCoO2", "space_group": "P4/nmm", "property": "band gap", "method": {"name": "HSE06, without phonons or spin–orbit coupling", "program": "dft", "known_error": "In our tests on 44 magnetic insulators of 3d metals, HSE06 missed the measured gap, mostly an edge of absorption, by 0.7 eV on average, and was usually too wide."}, "notes": ["Whether the gap is direct is judged in the zone of the magnetic cell, which is twice as large as the crystal's primitive cell and folds its bands.", "Excitations within a partly filled d shell can absorb light far below this gap.", "The remaining notes are on the crystal's structure and ground state.", "r²SCAN+U can choose the wrong magnetic order, or give one to a crystal that really has none."], "caution": "The crystal's structure or ground state is in some doubt; see the notes after the results.", "values": {"band_gap_eV": 3.23, "gap_type": "indirect, but nearly direct", "least_direct_gap_eV": 3.25, "sizes_of_the_largest_moments_within_atomic_spheres_μB": {"Co": 2.76, "O": 0.42}}, "structure": {"origin_choice": 2, "cell": {"a": 3.796, "c": 7.925}, "sites": [["K", "2c", 0.25, 0.25, 0.3436], ["Co", "2c", 0.25, 0.25, 0.9087], ["O", "2a", 0.75, 0.25, 0], ["O", "2c", 0.25, 0.25, 0.6899]], "relaxed_in": "r²SCAN+U (U = 2.3 eV on Co)", "starting_structure": "a measured one from the Crystallography Open Database"}, "ground_state": {"method": "r²SCAN+U", "program": "dft", "energy_above_hull_meV_per_atom": 0, "band_gap_eV": 1.87, "magnetic_order": "antiferromagnetic", "kind_of_order_is_decided_in_this_method": false}, "notes_on_the_results": {"notes": ["The remaining notes are on the crystal's structure and ground state.", "An atom of Co has a shortest bond of 1.73 Å, against 1.91 in the starting structure.", "The magnetic order is undecided, since the states that were compared may fill their orbitals differently."]}, "run_times": {"this_property": ["HSE06 single point with band energies (16 atoms, 32 k-points, bands at 1 k-point, spin-polarised): 34 s on 16 vCPUs (AMD EPYC)."]}}